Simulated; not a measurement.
{"formula": "MnAu2F8", "space_group": "P2_1/c", "property": "band gap", "method": {"name": "HSE06, without phonons or spin–orbit coupling, but for the values that name the coupling", "program": "dft", "known_error": "We have no test on such magnets, and in our tests on 44 magnetic insulators of 3d metals HSE06 missed the measured gap by 0.7 eV on average."}, "notes": ["Whether the gap is direct is judged in the zone of the magnetic cell, which is twice as large as the crystal's primitive cell and folds its bands.", "Excitations within a partly filled d shell can absorb light far below this gap.", "That is with the moments along c, and is only an estimate, since a magnet's band edges may be other states in the two methods.", "The remaining notes are on the crystal's structure and ground state.", "r²SCAN+U can choose the wrong magnetic order, or give one to a crystal that really has none."], "structure": {"cell": {"a": 5.644, "b": 5.527, "c": 11.07, "beta": 110.07}, "sites": [["Mn", "2a", 0, 0, 0], ["Au", "4e", 0.3681, 0.2008, 0.3358], ["F", "4e", 0.0715, 0.1012, 0.1928], ["F", "4e", 0.1732, 0.2004, 0.4524], ["F", "4e", 0.3325, 0.6963, 0.5238], ["F", "4e", 0.4417, 0.6974, 0.2777]], "relaxed_in": "r²SCAN+U (U = 1.7 eV on Mn)", "starting_structure": "a guess, made by putting other elements into another crystal's structure, and relaxing or resizing it with learned potentials"}, "values": {"band_gap_eV": 2.64, "gap_type": "direct", "least_direct_gap_eV": 2.64, "band_gap_with_spin_orbit_eV": 2.69, "sizes_of_the_largest_moments_within_atomic_spheres_μB": {"Mn": 4.22}}, "ground_state": {"method": "r²SCAN+U", "program": "dft", "energy_above_hull_meV_per_atom": 14, "band_gap_eV": 1.51, "band_gap_with_spin_orbit_eV": 1.56, "magnetic_order": "antiferromagnetic"}, "notes_on_the_results": {"notes": ["The gap with spin–orbit coupling is HSE06's, plus the 0.05 eV that the coupling adds to the gap in r²SCAN+U on this structure."]}, "run_times": {"this_property": ["HSE06 single point with band energies (44 atoms, 12 k-points, bands at 8 k-points, spin-polarised): 2.0 min on 32 vCPUs (AMD EPYC)."]}}